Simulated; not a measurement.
{"formula": "Pd5Au6Sn", "space_group": "Immm", "property": "electric field gradients and quadrupole couplings", "method": {"name": "r²SCAN", "program": "our DFT code", "known_error": "These runs use's own PAW data, which differ from the ground state's."}, "notes": ["The gradients are for atoms at rest. Vzz is the tensor's principal value of largest size. A coupling is the size of eQVzz/h, for the isotope's tabulated quadrupole moment Q (Stone, IAEA, INDC(NDS)-0833, 2021). A site's number counts its element's sites in the structure's order.", "Spin–orbit coupling is left out, which can move the gradients at and beside Au and Sn. In our tests it moved some heavy elements' by next to nothing, and Bi's in Bi₂Se₃ by over half."], "caution": "Some of these results are doubtful; see the notes after them.", "values": {"sites": {"Pd1": {"Vzz_1e21_V_per_m2": null}, "Pd2": {"Vzz_1e21_V_per_m2": -3.9, "asymmetry": 0.46, "isotope": "105Pd", "quadrupole_coupling_size_MHz": 62.2, "highest_NQR_line_MHz": 18.0}, "Pd3": {"Vzz_1e21_V_per_m2": 0.52, "asymmetry": 0.68, "isotope": "105Pd", "quadrupole_coupling_size_MHz": 8.22, "highest_NQR_line_MHz": 2.29}, "Au1": {"Vzz_1e21_V_per_m2": -4.37, "asymmetry": 0.93, "Vzz_axis": "along c", "isotope": "197Au", "quadrupole_coupling_size_MHz": 57.8, "highest_NQR_line_MHz": 32.8}, "Au2": {"Vzz_1e21_V_per_m2": 7.84, "asymmetry": 0.08, "Vzz_axis": "along its bonds to Pd and Sn", "isotope": "197Au", "quadrupole_coupling_size_MHz": 104, "highest_NQR_line_MHz": 51.9}, "Sn": {"Vzz_1e21_V_per_m2": 15.5, "asymmetry": 0.14}}}, "structure": {"cell": {"a": 4.107, "b": 8.182, "c": 11.899}, "sites": [["Pd", "2a", 0, 0, 0], ["Pd", "4i", 0, 0, 0.349], ["Pd", "4j", 0.5, 0, 0.1755], ["Au", "4h", 0, 0.2712, 0.5], ["Au", "8l", 0, 0.2404, 0.1692], ["Sn", "2d", 0.5, 0, 0.5]], "relaxed_in": "r²SCAN", "starting_structure": "a calculated one from the Alexandria database"}, "ground_state": {"method": "r²SCAN", "program": "our DFT code", "energy_above_hull_meV_per_atom": 60, "magnetic_order": "none"}, "notes_on_the_results": {"notes": ["In 10²¹ V/m², Vzz comes out as −0.55 (asymmetry 0.28) at Pd1. That isn't given as a value, since it changes much with the k-points.", "By Löwdin's projections in our DFT code, Au1's d orbitals hold 9.73 electrons, and dxy + dx²−y² − (dxz + dyz)/2 − dz² is −0.02, with z along the axis of Vzz; Au2's d orbitals hold 9.73 electrons, and dxy + dx²−y² − (dxz + dyz)/2 − dz² is +0.02, with z along the axis of Vzz. These counts move charge from anions to cations, so they compare only between sites with like neighbours, and to about 0.03 electron. A positive imbalance makes Vzz more positive, but uneven p orbitals, which aren't counted, often outweigh it.", "The gradient at Pd2 and Pd3 is what is left of large parts that cancel. In our repeats of gradients over 0.3 × 10²¹ V/m² that passed our other checks, our DFT code's and VASP's sizes differed by over a quarter at 3 of 36 sites of Pd.", "The gradient at Au1 and Au2 is less sure than the known error says. Those of linear gold(I) were 11 to 38% too small, and those of square-planar gold(III) up to 1.9 mm/s off, most of all where the measured one is near zero.", "At Pd2, Pd3 and Sn, a coarser mesh of k-points may change the gradient by up to a quarter, or by 0.04 × 10²¹ V/m² where it is small.", "Where the asymmetry is near 1, Vzz's sign and axis say little."]}, "run_times": {"this_property": ["Our DFT code, r²SCAN single point with electric field gradients (12 atoms, 1,080 k-points): 2.7 min on 4 vCPUs (Intel Xeon).", "Our DFT code, r²SCAN single point with electric field gradients on a coarser k-mesh as a check (12 atoms, 432 k-points): 30 s on 4 vCPUs (Intel Xeon).", "Our DFT code, r²SCAN single point (12 atoms, 432 k-points): 1.8 min on 4 vCPUs (Intel Xeon).", "Together these used 20 vCPU-minutes."]}}